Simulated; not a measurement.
{"material": "amorphous SiO₂/largely crystalline HfO₂ with an oxide layer of 75% Y and 25% W", "family": "dipole layers between amorphous silica and largely crystalline hafnia", "design": {"dopant": "Y", "codopant": "W", "share": 25}, "added_cations_1e14_per_cm2": {"W": 1.81, "Y": 5.44}, "method": "Learned potentials made this structure. NEP89 quenched the two films, and PET-MAD relaxed them, and then, with every mass set to 25 u, melted the middle of the stack at 5000 K, held it at 3200 K for 4.5 ps, cooled it to 1400 K in 9 ps and then to 100 K, and relaxed it. r²SCAN at 500 eV (PAW, Γ point, dipole correction) then relaxed it for up to 12 steps, towards 0.12 eV/Å. Atoms tagged 0 stayed where the potentials put them, and those tagged 2 moved as one body. The undoped stacks' and crystalline oxides' values were calculated beforehand in the DFT code, with the same PAW files. A threshold shift is the vacuum step of a blank, which is the same stack with a layer of HfO₂, less this stack's.", "check_against_measurements": "This method missed its check: for six elements, differences between mean shifts were 0.32 V off, where 0.25 was allowed and predicting no change gives 0.44. That supports a large change's direction, and not its size. The other quantities are unchecked. No measured shift was compared for W. Measured with Y alone, in other stacks: −0.14 V for 0.1 nm of its oxide, and −0.22 V for 0.7 nm (Zheng et al., IEEE Transactions on Electron Devices, 2022).", "limits": "There is no silicon channel, gate metal or fixed charge, and the layer was put at the interface by hand. The potentials have no explicit long-range electrostatics. PET-MAD's energies favour large dipoles more than r²SCAN's do, so it probably exaggerates differences between layers. The slab's free faces can set its gap. The melt's height is fixed by an assumed volume for each oxide, which the added thickness mostly repeats.", "note": "This is one small glass. Its step scatters from glass to glass by 0.6 to 1.2 V, depending on the layer, so only the mean of many is a prediction. A state's shares are as the DFT code divides it among the atoms, and another division would give other shares.", "zero_of_the_shifts": "The blank only adds HfO₂ to HfO₂, which should shift nothing, yet its vacuum step lies 0.26 ± 0.05 V from that of the stack with no layer, for an unknown cause. So the zero of these shifts is unsure by about that much, and those from the blank were mostly more negative than the measured ones.", "threshold_shift_of_all_cells_V": {"mean": -0.401, "standard_error": 0.072, "cells": 128, "mean_from_the_stack_with_no_layer": -0.137}, "r2SCAN": {"vacuum_step_hafnia_less_silica_eV": -1.108, "slab_gap_eV": 3.06, "highest_filled_state_shares": {"Si": 0.0, "O": 0.94, "Hf": 0.06, "Y": 0.0, "W": 0.0}, "lowest_empty_state_shares": {"Si": 0.0, "O": 0.4, "Hf": 0.05, "Y": 0.02, "W": 0.53}, "threshold_shift_V": -0.133, "largest_force_left_eV_per_angstrom": 0.098, "dopants": {"W": {"effective_coordination_number": 4.65, "oxygen_bond_angstrom": 1.849, "share_of_its_oxygens_on_Si": 0.0, "share_of_its_oxygens_on_Hf": 0.7}, "Y": {"effective_coordination_number": 4.92, "oxygen_bond_angstrom": 2.253, "share_of_its_oxygens_on_Si": 0.48, "share_of_its_oxygens_on_Hf": 0.39}}, "Si_O_Si_bridges": 43, "oxygens_on_one_Si": 10, "O_O_bonds": 0}, "structure_from_the_learned_potentials": {"cell_angstrom": [10.5, 10.5, 30.0], "elements": "Si Si O O O O Si Si O Si Si Si O O Si O O O O O Si Si Si O Si Si O O Si Si O Si O O O O O Si Si O O O O O O O O O O O Si O Si O O O Si O O O Si O O O O O O O O Si Si O O O O O Hf Hf Hf O O O Hf O O O O O Hf O Hf O Hf O O O O Hf O O Hf O Hf Hf Hf O O Hf Hf O Hf O O O O O Hf O O O O O Hf Hf Hf O Hf O Hf O O O O O O Hf O O O O O Hf O Hf O Y Y O O W W O O Y Y O O O Y O Y O O O O O O", "tags": "11101110100010000010101010011111000100001110011001001010010111100110010111211111121212222121212112221222111211222212111221212112221111222222112111111111111111111111111", "positions_angstrom": [[3.578, 1.15, 15.346], [8.209, 0.96, 9.449], [1.867, 5.695, 9.783], [2.651, 1.291, 7.478], [4.154, 2.337, 12.138], [2.748, 2.194, 16.317], [4.782, 8.761, 12.606], [8.625, 1.405, 6.368], [7.471, 6.44, 12.734], [2.862, 2.906, 7.408], [1.826, 6.92, 8.761], [10.411, 3.842, 6.319], [6.434, 8.773, 12.614], [6.499, 3.457, 7.642], [7.624, 4.631, 7.686], [4.256, 3.054, 6.487], [7.015, 5.874, 6.862], [8.949, 10.359, 5.946], [9.02, 8.572, 12.11], [7.37, 8.236, 5.82], [9.41, 10.155, 11.897], [3.783, 0.12, 7.515], [2.64, 4.353, 10.181], [3.461, 9.398, 6.484], [7.606, 7.842, 11.944], [7.291, 8.768, 9.026], [8.755, 1.414, 8.012], [7.525, 4.05, 11.889], [0.38, 3.989, 11.927], [8.196, 3.846, 10.443], [0.193, 3.092, 13.286], [4.095, 3.924, 12.538], [2.096, 7.242, 5.615], [6.136, 8.044, 8.136], [7.091, 1.838, 5.882], [3.867, 4.751, 11.178], [9.135, 4.276, 7.231], [0.604, 6.722, 6.102], [6.324, 7.329, 6.673], [3.176, 3.6, 8.867], [2.642, 1.098, 13.912], [7.672, 2.575, 17.544], [7.698, 2.341, 10.097], [7.843, 4.937, 9.249], [9.776, 2.42, 5.736], [7.34, 7.836, 10.349], [1.839, 8.322, 9.704], [1.421, 3.504, 6.902], [3.222, 7.095, 7.938], [9.771, 3.915, 10.746], [3.409, 7.758, 6.46], [8.639, 8.682, 8.067], [7.082, 4.92, 13.148], [4.869, 7.239, 5.951], [4.116, 8.468, 11.156], [10.0, 7.893, 5.837], [8.78, 8.806, 6.419], [2.734, 0.134, 11.244], [7.026, 10.352, 9.274], [5.458, 4.594, 13.182], [3.454, 0.904, 12.479], [8.415, 0.509, 12.887], [1.692, 3.422, 11.104], [5.224, 0.85, 7.291], [3.758, 9.966, 8.976], [4.206, 7.907, 13.794], [3.203, 4.112, 13.891], [0.204, 5.249, 5.482], [0.657, 6.54, 7.72], [3.034, 9.323, 10.26], [5.748, 2.313, 6.77], [9.297, 0.186, 10.357], [5.047, 7.955, 17.71], [4.205, 5.857, 16.314], [7.798, 2.579, 24.513], [5.225, 3.799, 17.618], [5.255, 5.928, 17.997], [3.03, 4.601, 20.524], [0.336, 5.853, 19.15], [7.391, 8.131, 18.78], [1.334, 10.085, 20.751], [2.548, 6.084, 24.506], [5.677, 9.4, 19.092], [10.24, 2.582, 24.456], [9.133, 9.804, 20.28], [7.8, 6.078, 24.508], [2.542, 9.583, 24.51], [10.194, 7.835, 22.499], [8.945, 7.831, 24.086], [6.831, 0.302, 18.159], [6.358, 9.579, 22.985], [1.338, 2.302, 20.845], [8.946, 0.828, 24.088], [7.156, 5.942, 17.125], [7.471, 4.326, 22.696], [6.456, 9.26, 20.884], [6.621, 3.429, 20.173], [3.692, 0.83, 24.086], [4.944, 0.829, 22.501], [7.473, 0.827, 22.7], [1.376, 2.61, 17.738], [4.944, 7.828, 22.499], [3.692, 7.832, 24.083], [3.694, 4.331, 24.087], [10.06, 1.067, 20.443], [1.431, 5.757, 20.887], [8.586, 1.024, 15.46], [1.108, 6.084, 22.98], [8.616, 0.671, 17.359], [0.999, 7.841, 19.528], [6.358, 6.078, 22.984], [7.472, 7.83, 22.698], [4.944, 4.329, 22.503], [10.195, 0.83, 22.5], [2.21, 0.726, 18.731], [10.241, 6.083, 24.453], [7.787, 7.887, 16.788], [3.588, 8.992, 19.699], [3.874, 2.843, 20.241], [2.222, 7.834, 22.691], [2.223, 0.833, 22.694], [1.841, 4.274, 18.758], [6.357, 2.576, 22.986], [5.985, 2.333, 18.741], [1.106, 9.584, 22.98], [8.889, 2.518, 20.849], [3.11, 1.1, 20.595], [10.236, 9.584, 24.455], [1.109, 2.582, 22.982], [2.547, 2.583, 24.511], [10.231, 1.468, 18.322], [9.354, 6.366, 20.362], [6.979, 6.097, 20.934], [9.365, 9.206, 17.183], [4.983, 9.579, 24.453], [8.945, 4.327, 24.083], [4.989, 2.579, 24.459], [4.991, 6.083, 24.459], [7.793, 9.579, 24.518], [2.223, 4.332, 22.696], [9.412, 4.401, 18.838], [8.304, 4.478, 20.615], [10.195, 4.328, 22.497], [8.205, 8.021, 20.621], [4.194, 5.831, 19.649], [6.764, 0.212, 14.293], [3.674, 8.059, 15.86], [4.833, 0.738, 19.485], [9.215, 7.474, 15.241], [1.954, 9.251, 19.1], [0.22, 8.121, 16.01], [0.549, 9.68, 15.223], [0.368, 10.422, 12.448], [5.064, 4.031, 15.409], [8.654, 4.3, 16.76], [6.788, 9.072, 15.665], [3.838, 10.203, 15.917], [10.328, 6.693, 17.391], [10.448, 1.083, 14.106], [1.533, 7.037, 15.296], [1.271, 4.843, 14.534], [4.704, 10.408, 12.907], [5.054, 1.829, 15.01], [0.646, 5.424, 12.607], [0.311, 3.575, 16.3], [1.806, 8.792, 17.315], [7.434, 4.47, 14.665]]}, "structure_after_r2SCAN": {"cell_angstrom": [10.5, 10.5, 30.0], "elements": "Si Si O O O O Si Si O Si Si Si O O Si O O O O O Si Si Si O Si Si O O Si Si O Si O O O O O Si Si O O O O O O O O O O O Si O Si O O O Si O O O Si O O O O O O O O Si Si O O O O O Hf Hf Hf O O O Hf O O O O O Hf O Hf O Hf O O O O Hf O O Hf O Hf Hf Hf O O Hf Hf O Hf O O O O O Hf O O O O O Hf Hf Hf O Hf O Hf O O O O O O Hf O O O O O Hf O Hf O Y Y O O W W O O Y Y O O O Y O Y O O O O O O", "tags": "11101110100010000010101010011111000100001110011001001010010111100110010111211111121212222121212112221222111211222212111221212112221111222222112111111111111111111111111", "positions_angstrom": [[3.578, 1.277, 15.272], [8.182, 0.982, 9.453], [1.842, 5.694, 9.769], [2.651, 1.291, 7.478], [4.115, 2.383, 12.078], [2.862, 2.457, 16.194], [4.793, 8.829, 12.558], [8.625, 1.405, 6.368], [7.434, 6.506, 12.738], [2.862, 2.906, 7.408], [1.826, 6.92, 8.761], [10.411, 3.842, 6.319], [6.425, 8.865, 12.498], [6.499, 3.457, 7.642], [7.624, 4.631, 7.686], [4.256, 3.054, 6.487], [7.015, 5.874, 6.862], [8.949, 10.359, 5.946], [9.009, 8.681, 12.161], [7.37, 8.236, 5.82], [9.403, 10.265, 11.952], [3.783, 0.12, 7.515], [2.636, 4.37, 10.158], [3.461, 9.398, 6.484], [7.618, 7.91, 11.943], [7.291, 8.768, 9.026], [8.755, 1.414, 8.012], [7.586, 4.114, 11.884], [0.344, 4.008, 11.82], [8.178, 3.832, 10.418], [0.14, 3.208, 13.223], [4.066, 3.971, 12.472], [2.096, 7.242, 5.615], [6.136, 8.044, 8.136], [7.091, 1.838, 5.882], [3.879, 4.796, 11.109], [9.135, 4.276, 7.231], [0.604, 6.722, 6.102], [6.324, 7.329, 6.673], [3.176, 3.6, 8.867], [2.631, 1.197, 13.873], [7.734, 2.611, 17.989], [7.604, 2.351, 10.081], [7.843, 4.937, 9.249], [9.776, 2.42, 5.736], [7.421, 7.839, 10.338], [1.821, 8.329, 9.686], [1.421, 3.504, 6.902], [3.222, 7.095, 7.938], [9.769, 3.796, 10.631], [3.409, 7.758, 6.46], [8.639, 8.682, 8.067], [7.059, 4.97, 13.118], [4.869, 7.239, 5.951], [4.093, 8.501, 11.132], [10.0, 7.893, 5.837], [8.78, 8.806, 6.419], [2.687, 0.157, 11.221], [7.026, 10.352, 9.274], [5.442, 4.609, 13.118], [3.414, 0.951, 12.439], [8.408, 0.628, 12.949], [1.7, 3.435, 11.082], [5.224, 0.85, 7.291], [3.758, 9.966, 8.976], [4.237, 7.946, 13.736], [3.133, 4.232, 13.78], [0.204, 5.249, 5.482], [0.657, 6.54, 7.72], [3.005, 9.341, 10.25], [5.748, 2.313, 6.77], [9.265, 0.263, 10.404], [5.233, 8.046, 17.492], [4.148, 5.949, 16.26], [7.863, 2.991, 24.274], [5.496, 3.941, 17.489], [5.308, 6.028, 17.858], [2.894, 4.774, 20.253], [0.238, 6.198, 19.015], [7.471, 8.375, 18.614], [1.399, 10.457, 20.589], [2.613, 6.495, 24.268], [5.632, 9.492, 18.956], [10.304, 2.994, 24.217], [9.072, 10.401, 19.711], [7.865, 6.489, 24.269], [2.606, 9.994, 24.271], [10.258, 8.246, 22.26], [9.009, 8.242, 23.846], [6.575, 0.407, 17.891], [6.422, 9.99, 22.746], [1.456, 2.773, 20.614], [9.01, 1.24, 23.849], [7.213, 6.065, 16.974], [7.535, 4.737, 22.457], [6.633, 9.606, 20.659], [6.522, 3.358, 20.422], [3.756, 1.242, 23.847], [5.008, 1.241, 22.262], [7.538, 1.238, 22.461], [1.382, 2.904, 17.506], [5.009, 8.24, 22.26], [3.756, 8.243, 23.844], [3.759, 4.743, 23.848], [10.142, 1.536, 20.209], [1.508, 6.189, 20.612], [8.49, 1.332, 15.632], [1.173, 6.495, 22.741], [8.549, 0.721, 17.524], [0.583, 8.344, 19.366], [6.423, 6.489, 22.746], [7.536, 8.242, 22.459], [5.008, 4.741, 22.264], [10.26, 1.242, 22.261], [2.2, 0.879, 18.51], [10.305, 6.494, 24.214], [7.686, 8.015, 16.586], [3.471, 8.954, 19.362], [3.831, 3.051, 19.606], [2.286, 8.246, 22.452], [2.288, 1.245, 22.455], [1.675, 4.601, 18.528], [6.422, 2.988, 22.747], [5.874, 2.436, 18.832], [1.17, 9.995, 22.741], [9.054, 2.996, 20.658], [3.088, 1.373, 20.391], [10.3, 9.995, 24.216], [1.173, 2.994, 22.743], [2.611, 2.994, 24.272], [10.297, 1.794, 18.104], [9.292, 6.64, 20.331], [6.842, 6.391, 20.621], [9.262, 9.336, 16.97], [5.047, 9.99, 24.214], [9.01, 4.739, 23.844], [5.053, 2.99, 24.22], [5.055, 6.494, 24.22], [7.858, 9.991, 24.279], [2.287, 4.744, 22.457], [9.274, 4.819, 18.619], [8.163, 4.813, 20.366], [10.259, 4.74, 22.258], [8.362, 8.467, 20.373], [4.163, 5.924, 19.435], [6.73, 0.423, 14.317], [3.684, 8.183, 15.756], [4.782, 0.762, 19.54], [9.17, 7.59, 15.065], [1.868, 9.481, 18.864], [0.17, 8.262, 15.809], [0.5, 9.885, 15.15], [0.34, 10.605, 12.501], [4.924, 4.111, 15.338], [8.469, 4.155, 16.676], [6.683, 9.136, 15.405], [3.792, 10.35, 15.906], [10.475, 6.966, 17.217], [10.315, 1.28, 14.162], [1.506, 7.246, 15.041], [1.181, 5.054, 14.353], [4.665, 10.464, 12.878], [5.052, 1.93, 14.903], [0.559, 5.495, 12.401], [0.265, 3.738, 16.093], [1.797, 8.908, 17.137], [7.378, 4.484, 14.626]]}, "run_times": ["melt and quench of 2 cells with the learned potential PET-MAD, 64 runs (167 atoms): 2,083 to 6,681 s each on 4 vCPUs (AMD EPYC, Intel Xeon).", "r²SCAN relaxation, 128 runs (167 atoms): 107 to 625 s each on 16 vCPUs (AMD EPYC, Intel Xeon).", "HSE06 single point, 4 runs (167 atoms): 434 to 575 s each on 16 vCPUs (AMD EPYC)."]}